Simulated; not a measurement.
{"formula": "InTe", "space_group": "Fm-3m", "property": "optical response and colour of a metal", "method": {"name": "r²SCAN+rVV10", "program": "dft", "known_error": "In our tests on 21 metals, its reflectance near 633 nm missed the measured one by 4 percentage points in the median, but by 19 to 28 in copper, TiN and AuAl₂, and in an earlier test by 38 in VN."}, "notes": ["The spectrum is that of independent particles, without local fields or spin–orbit coupling. The free electrons' damping isn't calculated, but taken as 0.1 eV. The transitions between bands are smeared by 0.1 eV, and their lifetimes, which would smooth peaks and dips, are left out.", "A reflectance is a flat surface's at normal incidence, and the colour is that of its mirror reflection in daylight. They and ε are means over polarisations. The film is free-standing and has that mean ε, and the sunlight is AM1.5G. The sphere is far smaller than the wavelength, and a value for a range is a mean over photon energy. The dip is the lowest clear local minimum from 390 to 750 nm, and its place is only rough.", "The lowest plasmon is taken as the first energy at which ε₁ rises through zero with an ε₂ under 2, or under 5 if that zero is sharp. The strongest peak of energy loss can lie far higher.", "The remaining notes are on the crystal's structure and ground state.", "The measured crystal that matches it was made under high pressure, and may be only metastable at normal pressure.", "A real form can lie above another if it is made at high pressure or temperature. DFT can also misrank two forms, as r²SCAN puts rutile above anatase, and hcp Co above bcc."], "caution": "The crystal's structure or ground state is in some doubt; see the notes after the results.", "structure": {"cell": {"a": 6.19}, "sites": [["In", "4a", 0, 0, 0], ["Te", "4b", 0.5, 0.5, 0.5]], "relaxed_in": "r²SCAN+rVV10", "starting_structure": "a measured one from the Crystallography Open Database"}, "values": {"unscreened_plasma_energy_of_free_electrons_eV": 6.8, "lowest_plasmon_eV": 1.64, "interband_onset_eV": 1.74, "width_of_clear_window_above_plasmon_eV": 0.09, "reflectance_percent": {"450 nm": 59, "550 nm": 47, "633 nm": 29, "650 nm": 25}, "permittivity_at_633_nm": {"ε1": 9.8, "ε2": 3.6}, "dip_in_reflectance": {"wavelength_nm": 740, "reflectance_percent": 7}, "interband_ε2": {"0.5 eV": 0.0, "0.75 eV": 0.0, "1 eV": 0.0, "1.25 eV": 0.0, "1.5 eV": 0.01, "2 eV": 3.6, "3 eV": 15, "5 eV": 7.0}, "colour_CIELAB": {"L*": 73, "a*": -10, "b*": -14, "C*": 17}, "sunlight_absorbed_by_an_opaque_piece_percent": 38, "daylight_through_a_10_nm_film_percent": 29, "absorption_of_a_small_sphere_in_water_um2_per_um3": {"400 to 700 nm": 10, "700 to 1350 nm": 16}, "mean_interband_ε2_from_800_to_2500_nm": 0.0}, "ground_state": {"method": "r²SCAN+rVV10", "program": "dft", "energy_above_hull_meV_per_atom": 48, "magnetic_order": "none"}, "notes_on_the_results": {"notes": ["With the transitions between bands, the lowest plasmon lies at 1.64 eV, where the mean ε₁ rises through zero and ε₂, with the free electrons' part, is 1.3.", "Up to 8 eV, the mean ε₂ of the transitions between bands has local peaks of 28 at 2.5 eV and 5.9 at 6.7 eV. It first reaches 1 at 1.74 eV. It stays under 1 from the plasmon up to 1.74 eV, which is a clear window of 0.09 eV, less than the transitions are smeared by.", "Between 0.5 and 5 eV, a small sphere of it in water absorbs with its most prominent peak at 1.55 eV, where its cross-section for each volume is 127 μm² per μm³ and ε is −3.3 + 1.3i. The sphere's plasmon needs ε₁ near −3.5 and a small ε₂.", "The remaining notes are on the crystal's structure and ground state.", "The crystal lies 48 meV per atom above another structure of this formula, one built by analogy with a form of InSe, in space group R3m."]}, "run_times": {"this_property": ["r²SCAN+rVV10 single point with independent-particle optics (2 atoms, 1,024 k-points, 17 empty bands): 17 s on 4 vCPUs (AMD EPYC)."]}}